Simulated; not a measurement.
{"formula": "SnS", "space_group": "Cmcm", "property": "point defect", "of": {"defect": "Cl on S's site"}, "method": {"name": "HSE06 supercell at one k-point, with the atoms held where r²SCAN+rVV10 left them after a search in PBEsol, and corrected for its size", "program": "VASP 6.6.1, with our DFT code for the band gap and the permittivities, and pydefect 0.10.1 for the correction", "known_error": "Twenty donors' levels were 0.13 eV from measured ones on average, but the eight deeper than 0.1 eV were 0.3 off and the worst 1.2."}, "notes": ["Charges from +1 to −1 were calculated, in a supercell of 48 atoms whose images lie 11.6 Å apart. There, at one mean-value k-point, away from Γ, VASP relaxed nine defect structures with PBEsol, and then, with r²SCAN+rVV10, the best at each charge that the defect held. A relaxation stops, often at its first step in the second functional, once it is predicted to gain under 4 meV more in the first or 8 meV in the second, and that gain is counted. One that runs out of steps may have up to 50 meV left. The size correction (after Kumagai and Oba) uses a static permittivity taken as 20 to over 200 by axis. In our DFT code's perturbation theory with r²SCAN a polar vibration is imaginary, at 97i cm⁻¹, so the crystal has no static permittivity of its own, and that vibration is taken as real and very soft.", "Only the nearest neighbours are listed, so longer bonds may be left out.", "A shallow level's depth isn't the hybrid's own, since the model takes its mass and permittivity from the study in r²SCAN.", "The remaining notes are on the crystal's structure and ground state.", "A real form can lie above another if it is made at high pressure or temperature. DFT can also misrank two forms, as r²SCAN puts rutile above anatase, and hcp Co above bcc."], "caution": "Some of these results are doubtful; see the notes after them.", "structure": {"cell": {"a": 4.062, "b": 11.565, "c": 4.063}, "sites": [["Sn", "4c", 0, 0.1251, 0.25], ["S", "4c", 0, 0.3476, 0.25]], "relaxed_in": "r²SCAN+rVV10", "starting_structure": "a measured one from the Crystallography Open Database"}, "values": {"host_band_gap_eV": 0.57, "stable_charges": [1, 0], "transition_levels": [{"charges": "+1/0", "above_valence_band_eV": 0.57, "below_conduction_band_eV": 0.0, "kind": "shallow donor"}]}, "ground_state": {"method": "r²SCAN+rVV10", "program": "our DFT code", "energy_above_hull_meV_per_atom": 23, "magnetic_order": "none"}, "notes_on_the_results": {"notes": ["By its imaginary polar vibration the perfect crystal would distort at 0 K, and these numbers are for the undistorted form.", "VASP then ran HSE06 on two of the defect's structures and on the perfect cell, with the atoms held. Those are the states that were stable in r²SCAN or might become so, and the hybrid hasn't tested any other charge. The valence-band top is the perfect cell's highest level, moved by r²SCAN's step from its k-point to the true top, and the gap of 0.6 eV is HSE06's by our DFT code. These values leave out spin–orbit coupling, which narrows the ground state's gap by 0.02 eV.", "As the Fermi level rises through the gap, the defect's charge goes from +1 to 0. (+1/0) is shallow: no deeper state of its electron was found, and a hydrogen-like model with a calculated band mass of 0.22 free-electron masses binds it by under 0.01 eV. No negative state was found to be stable in the gap.", "Counting from the valence-band top, the study from r²SCAN+rVV10's energies, in the same gap, has (+1/0) shallow, under 0.01 eV from the conduction-band bottom by a hydrogen-like model.", "At a charge of +1, it has 5 Sn at 2.68 to 3.20 Å, where S had 5 Sn at 2.57 to 2.89 Å.", "At a charge of −1 the extra electrons spread widely from each of the search's usual starting structures that settled in PBEsol, whose conduction band lies too low. So four distorted starting structures were relaxed again at a k-point where that band lies 0.50 eV higher. The lowest structure that kept those electrons localised was relaxed in r²SCAN+rVV10 at the usual k-point, and kept them there too.", "The remaining notes are on the crystal's structure and ground state.", "The crystal lies 23 meV per atom above another structure of this formula, a measured one (COD 8104281) in space group Pnma.", "In r²SCAN+rVV10, a gap as narrow as this crystal's is often half the real one, or less."]}, "run_times": {"this_property": ["Our DFT code, r²SCAN single point, 2 runs (4 atoms): 4 s (120 k-points) and 5 s (400 k-points) on 4 vCPUs.", "Our DFT code, r²SCAN single point with band energies, 5 runs (4 atoms): from 3 s (240 k-points, bands at 10 k-points) to 15 s (240 k-points, bands at 239 k-points) on 4 vCPUs, summing to 32 s.", "Our DFT code, HSE06 single point with band energies (4 atoms, 300 k-points, bands at 5 k-points): 73 s on 16 vCPUs (AMD EPYC).", "Our DFT code, r²SCAN DFPT Γ-point phonons, permittivity and Born charges with their ground state (4 atoms, 240 k-points, 750-point k-mesh for the density and further k-points of its own for the field's response): 39 s on 16 vCPUs (AMD EPYC).", "pydefect, finite-size charge corrections, 10 runs: 2 to 3 s each on 4 vCPUs, summing to 23 s.", "Its runs, timed or not, include those on the perfect crystal, and the semilocal search for the defect's structures."]}}